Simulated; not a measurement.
{"formula": "Ni3Te4", "space_group": "C2/m", "property": "electric field gradients and quadrupole couplings", "method": {"name": "r²SCAN", "program": "our DFT code", "known_error": "In our tests on 74 crystals, 83 quadrupole couplings of various elements lay typically 10% from the measured ones, and within 25% four times in five, though small ones can be far off."}, "notes": ["The gradients are for atoms at rest. Vzz is the tensor's principal value of largest size. A coupling is the size of eQVzz/h, for the isotope's tabulated quadrupole moment Q (Stone, IAEA, INDC(NDS)-0833, 2021). A site's number counts its element's sites in the structure's order.", "Spin–orbit coupling is left out, which can move the gradients at and beside Te. In our tests it moved some heavy elements' by next to nothing, and Bi's in Bi₂Se₃ by over half."], "caution": "Some of these results are doubtful; see the notes after them.", "structure": {"cell": {"a": 12.648, "b": 3.957, "c": 6.717, "beta": 121.93}, "sites": [["Ni", "2a", 0, 0, 0], ["Ni", "4i", 0.2531, 0, 0.2405], ["Te", "4i", 0.1239, 0, 0.7839], ["Te", "4i", 0.3693, 0, 0.706]], "relaxed_in": "r²SCAN", "starting_structure": "a calculated one from the Materials Project"}, "values": {"sites": {"Ni1": {"Vzz_1e21_V_per_m2": 2.6, "asymmetry": 1.0, "isotope": "61Ni", "quadrupole_coupling_size_MHz": 10.2, "highest_NQR_line_MHz": 5.87}, "Ni2": {"Vzz_1e21_V_per_m2": 0.86, "asymmetry": 0.01, "Vzz_axis": "along c", "isotope": "61Ni", "quadrupole_coupling_size_MHz": 3.36, "highest_NQR_line_MHz": 1.68}, "Te1": {"Vzz_1e21_V_per_m2": 14.7, "asymmetry": 0.86}, "Te2": {"Vzz_1e21_V_per_m2": -9.65, "asymmetry": 0.34}}}, "ground_state": {"method": "r²SCAN", "program": "our DFT code", "energy_above_hull_meV_per_atom": 31, "magnetic_order": "none"}, "notes_on_the_results": {"notes": ["By Löwdin's projections, Ni1's d orbitals hold 8.94 electrons, and dxy + dx²−y² − (dxz + dyz)/2 − dz² is +0.08, with z along the axis of Vzz; Ni2's d orbitals hold 8.89 electrons, and dxy + dx²−y² − (dxz + dyz)/2 − dz² is +0.02, with z along the axis of Vzz. These counts move charge from anions to cations, so they compare only between sites with like neighbours, and to about 0.03 electron. A positive imbalance makes Vzz more positive, but uneven p orbitals, which aren't counted, often outweigh it.", "The gradient at Ni1 and Ni2 is less sure than the known error says. In our repeats of gradients over 0.3 × 10²¹ V/m² that passed our other checks, our DFT code's and VASP's sizes differed by over a quarter at 17 of 48 sites of Ni and 12 of 44 of Ir, against 4% of all others.", "At Te1 and Te2, a coarser mesh of k-points may change the gradient by up to a quarter, or by 0.04 × 10²¹ V/m² where it is small.", "Where the asymmetry is near 1, Vzz's sign and axis say little.", "The remaining notes are on the crystal's structure and ground state.", "The crystal lies 31 meV per atom above another structure of this formula, one built by analogy with a form of Ni₃Se₄, in space group Fd-3m."]}, "run_times": {"this_property": ["Our DFT code, r²SCAN single point with electric field gradients, 2 runs (7 atoms): 15 s (1,296 k-points) and 28 s (2,700 k-points) on 16 vCPUs (AMD EPYC).", "Our DFT code, r²SCAN single point (7 atoms, 648 k-points): 9 s on 16 vCPUs (AMD EPYC).", "Together these used 14 vCPU-minutes."]}}